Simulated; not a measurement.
{"formula": "Pd2PtAg9", "space_group": "P4/mmm", "property": "relaxed structure and formation energy", "method": {"name": "r²SCAN", "program": "dft", "known_error": "On alloys and other crystals with few anions or none in our tests, it missed measured formation enthalpies by 0.05 eV per atom and volumes by 1.5% on average. Its competing phases and elements may have used any of our builds. Put on one zero, their energies agreed within 0.13 meV per atom in nine of ten, but about one magnetic run in fifty ended in another state."}, "notes": ["A learned potential took the relaxation's first steps, and DFT finished it. No distortion of lower symmetry was looked for, except any that an order of spins or orbitals brings, so the crystal may be unstable against one.", "The values with spin–orbit coupling rest on a further run, with no atom moved. All the others leave it out.", "The hull is built from a list of measured and predicted phases of these elements, in the same method. Most of those were relaxed by a learned potential and then loosely by DFT, which in a few left the potential's cell as it was.", "In our tests the cohesive energies of 22 transition metals missed by 0.4 eV per atom on average, and a compound carries its elements' errors in proportion.", "The states at the Fermi level are averaged over about 0.1 eV.", "A label such as Ag1 counts that element's sites, in the structure's order.", "The formation energy is relative to fcc Pd (ferromagnetic in r²SCAN, unlike the real metal; the moments lower that metal by about 10 meV per Pd atom), fcc Pt and fcc Ag.", "Our list of phases has no other structure of this formula, so none was compared."], "values": {"formation_energy_eV_per_atom": -0.054, "energy_above_hull_meV_per_atom": 11, "cohesive_energy_eV_per_atom": 3.36, "band_gap_eV": 0.0, "states_at_fermi_level_per_eV_per_atom": 0.29, "unenhanced_sommerfeld_coefficient_mJ_per_K2_per_mol_of_atoms": 0.69, "density_g_per_cm3": 11.49, "volume_Å3_per_atom": 16.61, "magnetic_order": "none", "formation_energy_with_spin_orbit_eV_per_atom": -0.046, "band_gap_with_spin_orbit_eV": 0.0, "states_at_fermi_level_with_spin_orbit_per_eV_per_atom": 0.3, "dimensions_of_bonding": 3, "is_polar": false, "nearest_neighbours_Å": {"Ag–Ag": 2.86, "Pd–Ag": 2.86, "Pt–Ag": 2.86}, "neighbours": {"Pd": "12 Ag at 2.86 Å [cuboctahedron]", "Pt": "12 Ag at 2.86 Å [cuboctahedron]", "Ag1": "4 Pt at 2.86 Å and 8 Ag at 2.86 Å [cuboctahedron]", "Ag2": "4 Pd at 2.86 Å and 8 Ag at 2.86 Å [cuboctahedron]", "Ag3": "8 Ag at 2.86 Å and 4 Pd at 2.86 Å [cuboctahedron]", "Ag4": "8 Ag at 2.86 Å, 2 Pd at 2.86 Å and 2 Pt at 2.86 Å [cuboctahedron]"}, "lowest_mixture_of_other_formulas": [{"formula": "PdAg3", "space_group": "P4/mmm", "share_of_atoms": 0.667, "formation_energy_eV_per_atom": -0.075, "structure_is_by_analogy": true}, {"formula": "PtAg2", "space_group": "P-3m1", "share_of_atoms": 0.2, "formation_energy_eV_per_atom": -0.057, "structure_is_from": "Alexandria"}, {"formula": "PtAg7", "space_group": "Fm-3m", "share_of_atoms": 0.133, "formation_energy_eV_per_atom": -0.026, "structure_is_from": "Alexandria"}], "energy_above_that_mixture_meV_per_atom": 11}, "structure": {"cell": {"a": 4.051, "c": 12.145}, "sites": [["Pd", "2g", 0, 0, 0.3335], ["Pt", "1a", 0, 0, 0], ["Ag", "1c", 0.5, 0.5, 0], ["Ag", "2e", 0, 0.5, 0.5], ["Ag", "2h", 0.5, 0.5, 0.3335], ["Ag", "4i", 0, 0.5, 0.1668]], "relaxed_in": "r²SCAN", "before_relaxation": {"source": "a calculated one from the Alexandria database", "space_group": "P4/mmm", "cell": {"a": 4.095, "c": 12.293}, "sites": [["Pd", "2g", 0, 0, 0.3333], ["Pt", "1a", 0, 0, 0], ["Ag", "1c", 0.5, 0.5, 0], ["Ag", "2e", 0, 0.5, 0.5], ["Ag", "2h", 0.5, 0.5, 0.3332], ["Ag", "4i", 0, 0.5, 0.1665]]}}, "notes_on_the_results": {"notes": ["No lower state came from starting with parallel spins."]}, "run_times": {"relaxation_and_ground_state": ["The learned potential PET-MAD, first guess at the structure, which DFT may not use (12 atoms): 12 s on 4 vCPUs (AMD EPYC).", "r²SCAN single point, 5 runs (12 atoms): from 13 s (144 k-points, light settings) to 27 s (50 k-points, spin-polarised) on 4 vCPUs, summing to 99 s.", "r²SCAN relaxation (12 atoms, 243 k-points, 5 steps): 8 s on 16 vCPUs (Intel Xeon).", "r²SCAN single point with band energies (12 atoms, 256 k-points, bands at 130 k-points): 14 s on 16 vCPUs (Intel Xeon).", "r²SCAN single point with density of states (12 atoms, 147 k-points, 1,176-point k-mesh for the density of states): 12 s on 16 vCPUs (Intel Xeon).", "r²SCAN+SOC single point with density of states (12 atoms, 147 k-points, 1,176-point k-mesh for the density of states): 27 s on 16 vCPUs (AMD EPYC).", "Together these used 24 vCPU-minutes."]}}